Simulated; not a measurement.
{"formula": "K3Er3NpS8", "space_group": "R-3m", "property": "refractive index and optical absorption", "method": {"name": "r²SCAN+rVV10 by independent particles, moved to HSE06's gap, without excitons, local fields, phonons or spin–orbit coupling", "program": "Our DFT code (and our DFT code for the ground state's spin–orbit coupling)", "known_error": "We have no test on magnets or with 4f electrons held in the core, and in our tests on 54 other crystals with direct gaps over 1.2 eV, it missed the refractive index measured below the gap by 3% on average."}, "notes": ["Spin–orbit coupling, which is left out, splits a partly filled f shell, and may change the gap and this spectrum markedly.", "The onsets share the error of HSE06's gap. We have no test on such magnets, and in our tests on four magnetic dioxides of actinides HSE06 missed the measured gap by 0.3 eV on average.", "The remaining notes are on the crystal's structure and ground state.", "Er is calculated as trivalent, with its 4f electrons held in the core, so their moment and levels are left out. Its PAW file is pslibrary's, regenerated with an added f projector that was set by agreement with VASP.", "A partly filled 5f shell has several states in r²SCAN, and a calculation can end in one that is up to 0.1 eV per atom above the lowest, with another gap and another ranking of the magnetic orders.", "The ground state's moments on neptunium are the spins alone, without the orbital moments that spin–orbit coupling brings. The real moments on neptunium, and their order, may be quite different, or they may vanish.", "r²SCAN puts the filled 5f levels of neptunium too high and the empty ones too low, so the real gap may be much wider than r²SCAN's.", "With spin–orbit coupling a gap in r²SCAN+rVV10 is usually too narrow, so it needn't be nearer the real one than the gap without.", "r²SCAN+rVV10 can choose the wrong magnetic order, or give one to a crystal that really has none."], "caution": "Some of these results are doubtful; see the notes after them.", "values": {"refractive_index_at_long_wavelengths": 2.09, "electronic_permittivity": 4.36, "refractive_index_at_589_nm": 2.16, "refractive_index_at_589_nm_by_polarisation": {"across c": 2.22, "along c": 2.05}, "birefringence_at_long_wavelengths": 0.14, "birefringence_at_589_nm": 0.17, "abbe_number": 19, "onset_of_direct_absorption_at_1_per_μm_eV": 3.19, "onset_above_band_gap_eV": 0.21, "onset_of_direct_absorption_at_10_per_μm_eV": 4.06, "direct_absorption_at_589_nm_per_μm": 0, "efficiency_of_an_ideal_solar_cell_0.5_μm_thick_by_direct_absorption_percent": 1.3}, "structure": {"cell": {"a": 7.929, "c": 22.033}, "sites": [["K", "9d", 0.5, 0, 0.5], ["Er", "9e", 0.5, 0, 0], ["Np", "3a", 0, 0, 0], ["S", "6c", 0, 0, 0.2665], ["S", "18h", 0.1659, 0.8341, 0.0662]], "relaxed_in": "r²SCAN+rVV10", "starting_structure": "a calculated one from the Alexandria database"}, "ground_state": {"method": "r²SCAN+rVV10", "program": "Our DFT code, and our DFT code for spin–orbit coupling", "energy_above_hull_meV_per_atom": 11, "magnetic_order_without_4f_moments": "antiferromagnetic"}, "notes_on_the_results": {"notes": ["Every transition is moved up by 1.51 eV, which makes the least direct gap 3.13 eV, as in HSE06. The band gap in HSE06 is 2.98 eV, and without phonons nothing is absorbed between the two.", "The transition across r²SCAN+rVV10's least direct gap is forbidden or nearly so: its Kane energy 2|p|²/m is under 0.01 eV. The first transition at that point whose mean Kane energy is 1 eV or more lies 2.13 eV higher.", "Some polarisation reaches 1 per μm at 3.15 eV, but from 3.55 to 3.78 eV none does, and only at 3.82 eV do they all. By axis, it is first reached at 3.17 eV across c and 3.80 eV along c. In between, the strongest absorption falls back to 0.00 per μm, at 3.66 eV.", "Up to 10 eV, the mean ε₂, smoothed by 0.1 eV, has peaks of 2.0 at 4.4 eV, 5.6 at 5.9 eV and 7.0 at 8.6 eV.", "The mean indices, the absorption, its onsets and the efficiency are from n and k averaged over the three principal polarisations, whose permittivities are the eigenvalues of the complex tensor. The electronic permittivity is the mean of those eigenvalues in the static limit, and so needn't be the mean index squared.", "Sunlight (AM1.5G) offers 2.0 mA/cm² above the band gap of 2.98 eV, of which a film 500 nm thick on a mirror, with no reflection at its front, absorbs 0.5 by direct transitions. With only the radiative loss of a perfect absorber with that gap, a film's efficiency would be 1.3%.", "In a magnet one shift for all transitions is crude, and those within an ion's own shell, which colour many such crystals, are missing. With Np, spin–orbit coupling could lower the edge by anything from almost nothing to about 1.2 eV, and no value from this spectrum is corrected for that. If p, d or f levels of Np form a band edge, spin–orbit coupling mixes them, which can brighten a weak or forbidden transition, though not one that parity forbids, and can shrink the spread between polarisations. The 4f electrons of Er are held in the core, so every transition from or to them is missing, and the real crystal can absorb light below these onsets. r²SCAN+rVV10 misplaces the f levels of Np, so the transitions from or to them are unreliable.", "The order of its spins splits polarisations that the given structure makes alike, so the spread of the onsets is unsure, and the birefringence may owe something to that order.", "A weaker band lies below the main absorption, and the onset at 1 per μm may be either's.", "The remaining notes are on the crystal's structure and ground state.", "The earlier builds can't add it with PAW files that hold 4f electrons in the core. The runs started from the ground state's moments, but not from its filling of the f orbitals, and may have ended in another. The two runs' gaps are 1.42 eV with the coupling and 1.59 eV without it, and the gap that is given adds that change to the ground state's own. The run with the coupling was started afresh, and also from the state without it. The starts ended within 0.1 meV per atom of each other, and the first is given."]}, "run_times": {"this_property": ["Our DFT code, HSE06 single point with band energies, 2 runs (30 atoms, 15 k-points, bands at 6 k-points, spin-polarised): 23 to 27 min each on 32 vCPUs (Intel Xeon).", "Our DFT code, PBEsol+U single point, 2 runs (30 atoms, 4 k-points, spin-polarised): 45 to 84 s each on 4 vCPUs (Intel Xeon).", "Our DFT code, PBEsol+U search for the lowest filling of the orbitals (30 atoms, 4 k-points, spin-polarised, light settings): 3.2 min on 4 vCPUs (Intel Xeon).", "Our DFT code, r²SCAN+rVV10 single point with independent-particle optics, 2 runs (30 atoms, 64 k-points, spin-polarised): 3.9 min (1 k-point for the optics, 108 empty bands) and 67 min (197 empty bands, k·p interpolation between the k-points) on 16 vCPUs (Intel Xeon).", "Together these used 46 vCPU-hours."]}}